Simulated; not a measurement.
{"series": "the step X–H + H₂O → X–OH + H₂ (X is the site's own atom), at the dangling bonds in a stack of Al₂O₃ on As-terminated GaAs(001)", "what_changes": "the site", "about": "These values are gathered from the members' own records, and the series may have further members that aren't given here. A pair of members is compared in the methods that have both. The methods disagree on it if two put it in opposite orders, each by more than any stated margin, and it's otherwise too close to tell if one is within that margin. Signs are counted likewise. A percentage is null where the mean size is within the margin. Agreement between methods doesn't show that they're right.", "quantities": [{"quantity": "the barrier from the start, in eV", "methods_and_checks": ["Plane-wave PAW DFT, with waves that fade out about a cutoff of 510 eV and end at 561, the one k-point (¼, ¼, ¼) and 0.01 eV of Gaussian smearing. A learned potential proposed each route, and r²SCAN and HSE06 each relaxed its ends and its elastic band, unless a member's note says otherwise. The other hybrids are single points on HSE06's path, and the other functionals on r²SCAN's. Each member has its own lowest route, so the partner atoms can differ, as well as what the series changes. A route has a start and an end. Each is this route's own local minimum, with the reactants or the products side by side, and their lowest form can lie well under it. Against 10 measured activation energies of H₂'s reaction with dangling bonds and of the H's loss, with zero-point terms, HSE06 was 0.35 eV off on average (16% of their size). That missed our marks, but beat predicting no change between like cases. The others' mean misses were: HISS 0.36 eV (17%), r²SCAN 0.39 eV (18%). At the Si and Ge of a channel, its barriers counted from H₂ in the gas were on average 0.33 eV too low (21%), and its energies to free an H atom 0.48 eV too high (18%). Some of the measured barriers count from H₂ dissolved in the oxide, which could move that first error by 0.1 eV (6%) either way. Those are all in Si, SiGe, SiC or SiO₂, and no other material's, passivant's or step's energy was checked. On Al₂O₃ on As-terminated GaAs(001): Its faces' As was allowed to bond to the film's metal but not to O, which sets a large dipole. Eight As atoms there are threefold. In HSE06 the film's bands, and probably its defects' levels with them, lie 1.0 eV lower against the channel than on a cation-terminated (001) face, and the barrier for electrons is 0.4 eV in place of 1.4. Measured barriers are nearer the latter."], "members": [{"member": "a dangling bond on As, backed by two Ga and one Al, at H107, 1.0 Å into the GaAs from interface 2, the lower As-terminated (001) face of GaAs under Al₂O₃", "note": "In HSE06 the path passes a well of at least 0.87 eV, so it is more than one step, and only one of its tops was climbed. In r²SCAN the path passes a well of at least 0.75 eV, so it is more than one step, and only one of its tops was climbed.", "HSE06": 2.65, "HISS": 2.87, "r²SCAN": 2.67, "r²SCAN+rVV10": 2.65, "RPBE": 2.27}, {"member": "a dangling bond on As, backed by two Ga and one As, at H108, 1.6 Å into the GaAs from interface 2, the lower As-terminated (001) face of GaAs under Al₂O₃", "note": "In HSE06 and r²SCAN the program warned that an end may lie above its minimum, which would make the barrier from it too low. In HSE06 the path passes a well of at least 0.58 eV, so it is more than one step, and only one of its tops was climbed. In HSE06 the path dips at least 0.31 eV under its start on that side of the top, so the barrier from that dip is higher. In r²SCAN the path passes a well of at least 0.73 eV, so it is more than one step, and only one of its tops was climbed. In r²SCAN the path dips at least 0.73 eV under its start on that side of the top, so the barrier from that dip is higher."}]}, {"quantity": "the reverse barrier, in eV", "methods_and_checks": ["Plane-wave PAW DFT, with waves that fade out about a cutoff of 510 eV and end at 561, the one k-point (¼, ¼, ¼) and 0.01 eV of Gaussian smearing. A learned potential proposed each route, and r²SCAN and HSE06 each relaxed its ends and its elastic band, unless a member's note says otherwise. The other hybrids are single points on HSE06's path, and the other functionals on r²SCAN's. Each member has its own lowest route, so the partner atoms can differ, as well as what the series changes. A route has a start and an end. Each is this route's own local minimum, with the reactants or the products side by side, and their lowest form can lie well under it. Against 10 measured activation energies of H₂'s reaction with dangling bonds and of the H's loss, with zero-point terms, HSE06 was 0.35 eV off on average (16% of their size). That missed our marks, but beat predicting no change between like cases. The others' mean misses were: HISS 0.36 eV (17%), r²SCAN 0.39 eV (18%). At the Si and Ge of a channel, its barriers counted from H₂ in the gas were on average 0.33 eV too low (21%), and its energies to free an H atom 0.48 eV too high (18%). Some of the measured barriers count from H₂ dissolved in the oxide, which could move that first error by 0.1 eV (6%) either way. Those are all in Si, SiGe, SiC or SiO₂, and no other material's, passivant's or step's energy was checked. On Al₂O₃ on As-terminated GaAs(001): Its faces' As was allowed to bond to the film's metal but not to O, which sets a large dipole. Eight As atoms there are threefold. In HSE06 the film's bands, and probably its defects' levels with them, lie 1.0 eV lower against the channel than on a cation-terminated (001) face, and the barrier for electrons is 0.4 eV in place of 1.4. Measured barriers are nearer the latter."], "members": [{"member": "a dangling bond on As, backed by two Ga and one Al, at H107, 1.0 Å into the GaAs from interface 2, the lower As-terminated (001) face of GaAs under Al₂O₃", "note": "In HSE06 the path passes a well of at least 0.87 eV, so it is more than one step, and only one of its tops was climbed. In r²SCAN the path passes a well of at least 0.75 eV, so it is more than one step, and only one of its tops was climbed.", "HSE06": 2.82, "HISS": 3.05, "r²SCAN": 2.9, "r²SCAN+rVV10": 2.88, "RPBE": 2.58}, {"member": "a dangling bond on As, backed by two Ga and one As, at H108, 1.6 Å into the GaAs from interface 2, the lower As-terminated (001) face of GaAs under Al₂O₃", "note": "In HSE06 and r²SCAN the program warned that an end may lie above its minimum, which would make the barrier from it too low. In HSE06 the path passes a well of at least 0.58 eV, so it is more than one step, and only one of its tops was climbed. In HSE06 the path dips at least 0.31 eV under its start on that side of the top, so the barrier from that dip is higher. In r²SCAN the path passes a well of at least 0.73 eV, so it is more than one step, and only one of its tops was climbed. In r²SCAN the path dips at least 0.73 eV under its start on that side of the top, so the barrier from that dip is higher.", "HSE06": 2.11, "HISS": 2.21, "r²SCAN": 1.98, "r²SCAN+rVV10": 2.0, "RPBE": 2.06}], "agreement": {"margin": 0.05, "all methods": {"on_each_member's_sign": {"agree": 2, "disagree": 0}, "on_each_pair's_order": {"agree": 1, "disagree": 0}}, "HISS against HSE06": {"on_each_member's_sign": {"agree": 2, "disagree": 0}, "on_each_pair's_order": {"agree": 1, "disagree": 0}, "mean_difference": 0.165, "mean_absolute_difference_as_percent_of_the_mean_size": 6.7, "mean_absolute_difference_in_changes_between_members_as_percent_of_their_mean_size": 18.3}, "r²SCAN against HSE06": {"on_each_member's_sign": {"agree": 2, "disagree": 0}, "on_each_pair's_order": {"agree": 1, "disagree": 0}, "mean_difference": -0.025, "mean_absolute_difference_as_percent_of_the_mean_size": 4.3, "mean_absolute_difference_in_changes_between_members_as_percent_of_their_mean_size": 29.6}, "r²SCAN+rVV10 against HSE06": {"on_each_member's_sign": {"agree": 2, "disagree": 0}, "on_each_pair's_order": {"agree": 1, "disagree": 0}, "mean_difference": -0.025, "mean_absolute_difference_as_percent_of_the_mean_size": 3.4, "mean_absolute_difference_in_changes_between_members_as_percent_of_their_mean_size": 23.9}, "RPBE against HSE06": {"on_each_member's_sign": {"agree": 2, "disagree": 0}, "on_each_pair's_order": {"agree": 1, "disagree": 0}, "mean_difference": -0.145, "mean_absolute_difference_as_percent_of_the_mean_size": 5.9, "mean_absolute_difference_in_changes_between_members_as_percent_of_their_mean_size": 26.8}}}, {"quantity": "the reaction energy, in eV", "methods_and_checks": ["Plane-wave PAW DFT, with waves that fade out about a cutoff of 510 eV and end at 561, the one k-point (¼, ¼, ¼) and 0.01 eV of Gaussian smearing. A learned potential proposed each route, and r²SCAN and HSE06 each relaxed its ends and its elastic band, unless a member's note says otherwise. The other hybrids are single points on HSE06's path, and the other functionals on r²SCAN's. Each member has its own lowest route, so the partner atoms can differ, as well as what the series changes. A route has a start and an end. Each is this route's own local minimum, with the reactants or the products side by side, and their lowest form can lie well under it. Against 10 measured activation energies of H₂'s reaction with dangling bonds and of the H's loss, with zero-point terms, HSE06 was 0.35 eV off on average (16% of their size). That missed our marks, but beat predicting no change between like cases. The others' mean misses were: HISS 0.36 eV (17%), r²SCAN 0.39 eV (18%). At the Si and Ge of a channel, its barriers counted from H₂ in the gas were on average 0.33 eV too low (21%), and its energies to free an H atom 0.48 eV too high (18%). Some of the measured barriers count from H₂ dissolved in the oxide, which could move that first error by 0.1 eV (6%) either way. Those are all in Si, SiGe, SiC or SiO₂, and no other material's, passivant's or step's energy was checked. On Al₂O₃ on As-terminated GaAs(001): Its faces' As was allowed to bond to the film's metal but not to O, which sets a large dipole. Eight As atoms there are threefold. In HSE06 the film's bands, and probably its defects' levels with them, lie 1.0 eV lower against the channel than on a cation-terminated (001) face, and the barrier for electrons is 0.4 eV in place of 1.4. Measured barriers are nearer the latter."], "members": [{"member": "a dangling bond on As, backed by two Ga and one Al, at H107, 1.0 Å into the GaAs from interface 2, the lower As-terminated (001) face of GaAs under Al₂O₃", "note": "In HSE06 the path passes a well of at least 0.87 eV, so it is more than one step, and only one of its tops was climbed. In r²SCAN the path passes a well of at least 0.75 eV, so it is more than one step, and only one of its tops was climbed.", "HSE06": -0.18, "HISS": -0.18, "r²SCAN": -0.22, "r²SCAN+rVV10": -0.23, "RPBE": -0.31}, {"member": "a dangling bond on As, backed by two Ga and one As, at H108, 1.6 Å into the GaAs from interface 2, the lower As-terminated (001) face of GaAs under Al₂O₃", "note": "In HSE06 and r²SCAN the program warned that an end may lie above its minimum, which would make the barrier from it too low. In HSE06 the path passes a well of at least 0.58 eV, so it is more than one step, and only one of its tops was climbed. In HSE06 the path dips at least 0.31 eV under its start on that side of the top, so the barrier from that dip is higher. In r²SCAN the path passes a well of at least 0.73 eV, so it is more than one step, and only one of its tops was climbed. In r²SCAN the path dips at least 0.73 eV under its start on that side of the top, so the barrier from that dip is higher.", "HSE06": 0.5, "HISS": 0.57, "r²SCAN": 0.46, "r²SCAN+rVV10": 0.44, "RPBE": 0.28}], "agreement": {"margin": 0.05, "all methods": {"on_each_member's_sign": {"agree": 2, "disagree": 0}, "on_each_pair's_order": {"agree": 1, "disagree": 0}}, "HISS against HSE06": {"on_each_member's_sign": {"agree": 2, "disagree": 0}, "on_each_pair's_order": {"agree": 1, "disagree": 0}, "mean_difference": 0.035, "mean_absolute_difference_as_percent_of_the_mean_size": 10.3, "mean_absolute_difference_in_changes_between_members_as_percent_of_their_mean_size": 10.3}, "r²SCAN against HSE06": {"on_each_member's_sign": {"agree": 2, "disagree": 0}, "on_each_pair's_order": {"agree": 1, "disagree": 0}, "mean_difference": -0.04, "mean_absolute_difference_as_percent_of_the_mean_size": 11.8, "mean_absolute_difference_in_changes_between_members_as_percent_of_their_mean_size": 0.0}, "r²SCAN+rVV10 against HSE06": {"on_each_member's_sign": {"agree": 2, "disagree": 0}, "on_each_pair's_order": {"agree": 1, "disagree": 0}, "mean_difference": -0.055, "mean_absolute_difference_as_percent_of_the_mean_size": 16.2, "mean_absolute_difference_in_changes_between_members_as_percent_of_their_mean_size": 1.5}, "RPBE against HSE06": {"on_each_member's_sign": {"agree": 2, "disagree": 0}, "on_each_pair's_order": {"agree": 1, "disagree": 0}, "mean_difference": -0.175, "mean_absolute_difference_as_percent_of_the_mean_size": 51.5, "mean_absolute_difference_in_changes_between_members_as_percent_of_their_mean_size": 13.2}}}, {"quantity": "the top's height over the separated reactants, with the site neutral, any molecule in the gas and any carrier at the band edge of GaAs, in eV", "methods_and_checks": ["Plane-wave PAW DFT, with waves that fade out about a cutoff of 510 eV and end at 561, the one k-point (¼, ¼, ¼) and 0.01 eV of Gaussian smearing. A learned potential proposed each route, and r²SCAN and HSE06 each relaxed its ends and its elastic band, unless a member's note says otherwise. The other hybrids are single points on HSE06's path, and the other functionals on r²SCAN's. Each member has its own lowest route, so the partner atoms can differ, as well as what the series changes. A route has a start and an end. Each is this route's own local minimum, with the reactants or the products side by side, and their lowest form can lie well under it. Against 10 measured activation energies of H₂'s reaction with dangling bonds and of the H's loss, with zero-point terms, HSE06 was 0.35 eV off on average (16% of their size). That missed our marks, but beat predicting no change between like cases. The others' mean misses were: HISS 0.36 eV (17%), r²SCAN 0.39 eV (18%). At the Si and Ge of a channel, its barriers counted from H₂ in the gas were on average 0.33 eV too low (21%), and its energies to free an H atom 0.48 eV too high (18%). Some of the measured barriers count from H₂ dissolved in the oxide, which could move that first error by 0.1 eV (6%) either way. Those are all in Si, SiGe, SiC or SiO₂, and no other material's, passivant's or step's energy was checked. On Al₂O₃ on As-terminated GaAs(001): Its faces' As was allowed to bond to the film's metal but not to O, which sets a large dipole. Eight As atoms there are threefold. In HSE06 the film's bands, and probably its defects' levels with them, lie 1.0 eV lower against the channel than on a cation-terminated (001) face, and the barrier for electrons is 0.4 eV in place of 1.4. Measured barriers are nearer the latter."], "members": [{"member": "a dangling bond on As, backed by two Ga and one Al, at H107, 1.0 Å into the GaAs from interface 2, the lower As-terminated (001) face of GaAs under Al₂O₃", "note": "In HSE06 the path passes a well of at least 0.87 eV, so it is more than one step, and only one of its tops was climbed. In r²SCAN the path passes a well of at least 0.75 eV, so it is more than one step, and only one of its tops was climbed.", "HSE06": 2.82, "HISS": 2.86, "r²SCAN": 2.58, "r²SCAN+rVV10": 2.35, "RPBE": 3.26}, {"member": "a dangling bond on As, backed by two Ga and one As, at H108, 1.6 Å into the GaAs from interface 2, the lower As-terminated (001) face of GaAs under Al₂O₃", "note": "In HSE06 and r²SCAN the program warned that an end may lie above its minimum, which would make the barrier from it too low. In HSE06 the path passes a well of at least 0.58 eV, so it is more than one step, and only one of its tops was climbed. In HSE06 the path dips at least 0.31 eV under its start on that side of the top, so the barrier from that dip is higher. In r²SCAN the path passes a well of at least 0.73 eV, so it is more than one step, and only one of its tops was climbed. In r²SCAN the path dips at least 0.73 eV under its start on that side of the top, so the barrier from that dip is higher."}]}]}